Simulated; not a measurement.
{"formula": "CeNiSn", "space_group": "Pnma", "property": "a calculation that gave no result", "of": {"calculation": "a slab", "settings": {"faces": 3, "most_electrons": 2100, "hybrid_electrons": 1200, "states": true, "thickness": 12, "hybrid": false}, "face": "(0 0 1)"}, "method": {"name": "a slab, for the crystal as relaxed in r²SCAN", "program": "dft"}, "notes": ["The remaining notes are on the crystal's structure and ground state.", "A real form can lie above another if it is made at high pressure or temperature. DFT can also misrank two forms, as r²SCAN puts rutile above anatase, and hcp Co above bcc.", "r²SCAN leaves the 4f electron of trivalent Ce at the Fermi level, which can make an insulator a metal. A partly filled 4f shell has several states in r²SCAN, and a calculation can end in one that is up to 0.1 eV per atom above the lowest.", "r²SCAN can give a metal moments that are too large, or that the real one lacks, and can choose the wrong order."], "caution": "Some of these results are doubtful; see the notes after them.", "structure": {"cell": {"a": 7.575, "b": 4.642, "c": 7.377}, "sites": [["Ce", "4c", 0.0264, 0.25, 0.1935], ["Ni", "4c", 0.312, 0.25, 0.9258], ["Sn", "4c", 0.1809, 0.25, 0.5973]], "relaxed_in": "r²SCAN", "starting_structure": "a measured one from the Crystallography Open Database"}, "ground_state": {"method": "r²SCAN", "program": "dft", "energy_above_hull_meV_per_atom": 27, "magnetic_order": "antiferromagnetic", "kind_of_order_is_decided_in_this_method": false}, "notes_on_the_results": {"notes": ["Those differ slightly, which adds to the error of any difference between the runs, and can by itself fail a check.", "The slab of (0 0 1) gave no values. A run needed more time or memory than it was given.", "The remaining notes are on the crystal's structure and ground state.", "The crystal lies 27 meV per atom above another structure of this formula, one built by analogy with a form of ThNiSn, in space group F-43m.", "The magnetic order is undecided, since the lowest states are too close to rank with confidence."]}, "run_times": {"this_calculation": ["The learned potential PET-OMat, first guess at the structure, which DFT may not use (24 atoms): 12 s on 4 vCPUs (Intel Xeon).", "The learned potential PET-OMat, screening and relaxations of candidate slabs, 3 runs (at most 96 atoms): from 84 s (1 face) to 5.0 min (13 faces) on 16 vCPUs, summing to 8.8 min.", "r²SCAN relaxation in a fixed cell, with its SCF unconverged, 3 runs (spin-polarised, cell with vacuum): from 8.9 min (24 atoms, 32 k-points) to 2.1 h (48 atoms, 24 k-points) on 16 vCPUs (AMD EPYC), summing to 3.3 h.", "r²SCAN relaxation in a fixed cell (24 atoms, 32 k-points, spin-polarised, cell with vacuum, 5 steps): 1.9 h on 32 vCPUs (Intel Xeon).", "r²SCAN relaxation in a fixed cell (48 atoms, 24 k-points, spin-polarised, cell with vacuum, 5 steps): 33 min on 16 vCPUs (AMD EPYC).", "r²SCAN single point, with its SCF unconverged (24 atoms, 72 k-points, spin-polarised, cell with vacuum): 19 min on 16 vCPUs (AMD EPYC).", "r²SCAN single point, with its SCF unconverged, 2 runs (48 atoms, 48 k-points, spin-polarised, cell with vacuum): 39 to 66 min each on 32 vCPUs (Intel Xeon).", "r²SCAN single point (24 atoms, 72 k-points, spin-polarised, cell with vacuum): 92 min on 32 vCPUs (Intel Xeon).", "r²SCAN single point (24 atoms, 504 k-points, spin-polarised): 3.0 min on 16 vCPUs (AMD EPYC).", "r²SCAN single point, out of memory (48 atoms, 48 k-points, spin-polarised, cell with vacuum): 3 s on 32 vCPUs (Intel Xeon).", "r²SCAN relaxation in a fixed cell, out of memory (48 atoms, 24 k-points, spin-polarised, cell with vacuum): 4 s on 32 vCPUs (AMD EPYC).", "Together these used 234 vCPU-hours."]}}